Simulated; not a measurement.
{"formula": "CrTeS", "space_group": "F-43m", "property": "Bader charges", "method": {"name": "r²SCAN, with Bader's analysis of the density", "program": "our DFT code", "known_error": "In our tests on over 100 crystals, our DFT code's and VASP's mean charges of an element differed by 0.01 e in the median, and by about 0.3 e at most, in perchlorates, where our DFT code's match a calculation with all the electrons."}, "notes": ["A Bader charge is not an oxidation state: in a salt it's usually smaller, and in an alloy it also counts how the atoms share the space.", "Our own script averages the atoms' charges, and gives any maximum of the density on a bond between two like atoms of a non-metal or metalloid to those atoms.", "Electrons between the atoms, as in an electride, count as an atom's unless the density has a maximum there.", "The values leave out spin–orbit coupling.", "The remaining notes are on the crystal's structure and ground state.", "Without a U, r²SCAN can turn an insulating sulfide or selenide with moments into a metal, as r²SCAN did GaV₄S₈ in our tests, though most such metals had no gap in HSE06 either.", "r²SCAN can give a metal moments that are too large, or that the real one lacks, and can choose the wrong order."], "caution": "The crystal's structure or ground state is in some doubt; see the notes after the results.", "values": {"mean_charges_e": {"Cr": 1.17, "Te": -0.32, "S": -0.85}, "mean_basin_volumes_Å3": {"Cr": 10.2, "Te": 32.2, "S": 25.3}}, "structure": {"cell": {"a": 10.275}, "sites": [["Cr", "16e", 0.1058, 0.1058, 0.1058], ["Te", "16e", 0.3706, 0.3706, 0.3706], ["S", "16e", 0.8807, 0.8807, 0.8807]], "relaxed_in": "r²SCAN", "starting_structure": "a calculated one from the Open Quantum Materials Database"}, "ground_state": {"method": "r²SCAN", "program": "our DFT code", "energy_above_hull_meV_per_atom": 125, "magnetic_order": "antiferromagnetic"}, "notes_on_the_results": {"notes": ["The remaining notes are on the crystal's structure and ground state.", "In its magnetic order, a distortion strains the crystal by up to 1.1% and shifts atoms by up to 0.03 Å, which is averaged out in the structure that is given."]}, "run_times": {"this_property": ["Our DFT code, r²SCAN single point with Bader charges (24 atoms, 245 k-points, spin-polarised): 74 s on 16 vCPUs (AMD EPYC)."]}}